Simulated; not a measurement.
{"formula": "CrV3Se6", "space_group": "P-1", "property": "lattice thermal conductivity", "of": {"temperature_K": 600}, "method": {"name": "the phonons' Boltzmann equation with three-phonon, four-phonon and isotope scattering but none by electrons or spins, and wave-like tunnelling between branches, on forces from r²SCAN", "program": "The DFT code, phono3py 4.13 and FourPhonon 1.3, with our own scripts for the force constants", "known_error": "In our test on six metals, against the lattice's part in published calculations that have the electrons' scattering, three came within 15% and three were about 2 to 4 times too high, and four carbides and nitrides that we checked for their high values were 4 to 9 times too high."}, "notes": ["The crystal is taken as perfectly ordered, and any mixing of its elements on one kind of site, as in a solid solution, would usually lower the conductivity, and greatly if their masses differ widely.", "The conductivity is a mean over directions, for the perfect lattice as it is at 0 K, whether or not that survives to this temperature.", "The force constants were fitted to the forces in 142 randomly displaced supercells, without the long-range forces of Born charges, which need a gap.", "The forces are those of the ferromagnetic state that was calculated, at 0 K. Heat that the spins carry is left out, and so is their scattering of phonons. That scattering would lower the lattice's part, above all where the spins are disordered.", "In r²SCAN the crystal has no gap, or one of under 0.1 eV. Heat that electrons carry, which is most of a good metal's, is left out, and so is their scattering of phonons. In our test, InAs, InSb and black phosphorus, whose calculated gaps are under 0.1 eV, came within 13% of their measured conductivities. Cu, TiC and θ-TaN came within 15% of the lattice's part in published calculations that have that scattering, but W was 4 times as high. Al was about 2 to 3.5 times as high as published even without it. TiN, HfN, TaC and NbC, which were checked for their high values, were 4 to 9 times as high as published lattice parts.", "The strongest bonds set the cubic forces' share, which says little of a loosely held atom.", "The carriers' medians are weighted by the heat that each mode carries, and that of the free path needn't be the product of the other two. These medians follow whichever modes still carry the heat, so more scattering can raise them.", "Branches are counted from the lowest at each wavevector.", "The phonons' mesh has 1,089 wavevectors, and a listed mode's share of the heat is that of all its equivalent wavevectors together. The modes nearest Γ also stand for the longer waves that the mesh misses, so their shares, and those of the lowest frequencies, depend on the mesh. The four-phonon rates are sampled at random, so the lifetime and share of a mode that is scattered mostly that way can be far off.", "Tunnelling between branches is in the conductivity, and is left out of the shares of the heat and of the medians.", "An element's sites are numbered in the order in which the structure lists them.", "The heat capacity and the diffusivity too are the vibrations' alone.", "The supercells' electrons are smeared by 0.2 eV, which weakens any anomaly that comes from the Fermi surface.", "Wavevectors q are in the reciprocal axes of the conventional cell.", "The remaining notes are on the crystal's structure and ground state.", "Without a U, r²SCAN can turn an insulating sulfide or selenide with moments into a metal, as r²SCAN did GaV₄S₈ in our tests, though most such metals had no gap in HSE06 either.", "r²SCAN can give a metal moments that are too large, or that the real one lacks, and can choose the wrong order."], "caution": "Some of these results are doubtful; see the notes after them.", "values": {"conductivity_W_per_m_K": 1.0, "conductivity_by_axis_W_per_m_K": {"a": 1.1, "b": 1.1, "c": 1.0}, "principal_conductivities_W_per_m_K": [0.91, 1.1, 1.1], "isotopically_pure_conductivity_W_per_m_K": 1.0, "conductivity_in_100_nm_grains_W_per_m_K": 0.93, "conductivity_by_axis_within_one_100_nm_grain_W_per_m_K": {"a": 1.0, "b": 0.98, "c": 0.88}, "frequency_below_which_heat_is_carried_in_100_nm_grains_cm-1": {"50%": 52, "90%": 147}, "percent_of_heat_by_the_lowest_three_branches_in_100_nm_grains": 73, "lattice_thermal_diffusivity_mm2_per_s": 0.52, "isochoric_heat_capacity_MJ_per_m3_K": 2.0, "heat_carriers": {"median_free_path_nm": 7.0, "median_speed_km_per_s": 2.3, "median_lifetime_ps": 2.9, "percent_of_heat_capacity_that_carries_half_the_heat": 0.98}, "frequency_below_which_heat_is_carried_cm-1": {"50%": 49, "90%": 138}, "percent_of_heat_by_frequency_cm-1": {"0 to 20": 10, "20 to 40": 28, "40 to 60": 27, "60 to 80": 13, "80 to 100": 6, "100 to 120": 5, "120 to 140": 3, "140 to 160": 3, "160 to 180": 3, "over 180": 4}, "percent_of_heat_by_branch": {"1": 21, "2": 26, "3": 29, "4": 2, "5": 2, "6": 2, "7 to 30": 18}, "modes_that_carry_the_most_heat": [{"branch": 3, "at": "q = (0, 0, 1/9)", "equivalent_wavevectors": 2, "frequency_cm-1": 24, "speed_km_per_s": 3.8, "lifetime_ps": 27, "percent_of_heat": 3.8}, {"branch": 3, "at": "q = (1/11, 0, −1/11)", "equivalent_wavevectors": 2, "frequency_cm-1": 26, "speed_km_per_s": 4.5, "lifetime_ps": 14, "percent_of_heat": 2.6}, {"branch": 3, "at": "q = (0, 1/11, 0)", "equivalent_wavevectors": 2, "frequency_cm-1": 26, "speed_km_per_s": 4.4, "lifetime_ps": 9.9, "percent_of_heat": 1.7}, {"branch": 3, "at": "q = (−1/11, 1/11, 1/11)", "equivalent_wavevectors": 2, "frequency_cm-1": 30, "speed_km_per_s": 4.4, "lifetime_ps": 7.4, "percent_of_heat": 1.2}, {"branch": 3, "at": "q = (1/11, 0, 2/99)", "equivalent_wavevectors": 2, "frequency_cm-1": 32, "speed_km_per_s": 4.4, "lifetime_ps": 6.6, "percent_of_heat": 1.1}, {"branch": 3, "at": "q = (1/11, −1/11, 2/99)", "equivalent_wavevectors": 2, "frequency_cm-1": 28, "speed_km_per_s": 4.3, "lifetime_ps": 6.1, "percent_of_heat": 1.1}, {"branch": 2, "at": "q = (1/11, 0, −1/11)", "equivalent_wavevectors": 2, "frequency_cm-1": 16, "speed_km_per_s": 2.8, "lifetime_ps": 15, "percent_of_heat": 1.0}, {"branch": 2, "at": "q = (0, 1/11, 0)", "equivalent_wavevectors": 2, "frequency_cm-1": 16, "speed_km_per_s": 2.8, "lifetime_ps": 14, "percent_of_heat": 1.0}], "heat_capacity_weighted_anharmonic_linewidth_percent_of_frequency": 6.9, "cubic_forces_at_classical_thermal_displacements_percent_of_harmonic": 28, "four_phonon_percent_of_heat_carrying_phonons_scattering": 17, "tunnelling_percent_of_conductivity": 29}, "structure": {"cell": {"a": 6.299, "b": 6.202, "c": 6.96, "alpha": 89.56, "beta": 117.48, "gamma": 118.35}, "sites": [["Cr", "1a", 0, 0, 0], ["V", "1g", 0, 0.5, 0.5], ["V", "2i", 0.3534, 0.1993, 0.5287], ["Se", "2i", 0.1517, 0.9082, 0.7419], ["Se", "2i", 0.1756, 0.7656, 0.2663], ["Se", "2i", 0.5056, 0.5973, 0.7576]], "relaxed_in": "r²SCAN", "starting_structure": "a calculated one from the Alexandria database"}, "ground_state": {"method": "r²SCAN", "program": "dft", "energy_above_hull_meV_per_atom": 53, "magnetic_order": "ferromagnetic"}, "notes_on_the_results": {"notes": ["The direction of the lowest principal value lies 10° from the normal to a and b.", "The conductivity would be 16% higher without four-phonon scattering, and unchanged in the relaxation-time approximation.", "Our own correction for the longest sound waves, which phono3py's mesh samples poorly, gives 8% of the conductivity.", "The grains' walls are taken to scatter every phonon. The conductivity in grains includes 0.30 W/(m K) of tunnelling, which was calculated again with the walls' scattering added to the modes' widths. The values by axis within one grain include tunnelling.", "Tunnelling isn't calculated again for the mean values without four-phonon scattering and with one isotope of each element, but is held at 0.30 W/(m K).", "By the fitted force constants, the lowest optical mode at Γ is 89 cm⁻¹, with 50% of its kinetic energy on Se (26% on Se3 and 21% on Se1) and 42% on V (25% on V1 and 17% on V2); and the lowest mode of the waves that double the cell, at q = (0, 0, 1/2), is 51 cm⁻¹, moving the atoms mostly along b, with 77% of its kinetic energy on Se (31% on Se2 and 24% on Se3) and 23% on V (17% on V2). A mode can be low because its atoms are heavy, so these shares needn't show which atom is held most loosely.", "At 600 K its phonons are strongly damped. Heat then also shifts their frequencies, which is left out, and can change the value by a third or more.", "A separate calculation of its harmonic spectrum, by frozen waves, found no imaginary mode at its own wavevectors."]}, "run_times": {"this_property": ["Drawing of randomly displaced supercells: 1 s on 4 vCPUs (Intel Xeon).", "r²SCAN single point, 146 runs (spin-polarised): from 42 s (30 atoms, 36 k-points) to 4.4 min (50 atoms, 48 k-points) on 16 vCPUs (AMD EPYC), summing to 3.9 h.", "phono3py and FourPhonon, phonon Boltzmann transport with three-phonon scattering and randomly sampled four-phonon processes, after a fit of force constants to given forces (10 atoms, 1,089 three-phonon q-points): 14 min on 16 vCPUs (Intel Xeon).", "Together these used 66 vCPU-hours."]}}